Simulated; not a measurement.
{"formula": "AgAsF6", "space_group": "Fm-3m", "property": "orbital make-up of the electronic states", "method": {"name": "r²SCAN, with Löwdin's projections of the states", "program": "our DFT code", "known_error": "In our tests on 61 crystals, our DFT code and VASP agreed within 0.05 eV on a centre and 1 point on a share nine times in ten, but another choice of orbitals often changes a share by 10 to 60% of itself, and typically moves a centre by 0.1 eV, or by 0.3 for an early metal's d and 0.7 for a metal's p."}, "notes": ["Our DFT code projects the states on free atoms' orbitals, made orthogonal by Löwdin's method, and our own script averages over energy, so counts and shares are approximate.", "A shell's centre is the mean energy of the middle 80% of its filled states, over all its element's atoms, and its marks are the means around their 10% and 90% points. Its count includes its share of the bonds, so a formally empty shell has one too.", "What a shell has below the lowest energy that is counted, as in the 2s bands of N, O and F, is left out, so its count can be short.", "Energies are from the valence-band top, and states are counted down to −12 eV, or −17 for As 4s. A shell may have gaps between its marks, so its centre is a mean and needn't be a level. Weight in a distant band can pull a mark far out, and the centre too.", "The shares of the highest filled and the lowest empty state are means over any states that are degenerate with them. Those within 0.3 eV can differ, since a flatter band nearby can outweigh that state.", "The remaining notes are on the crystal's structure and ground state.", "r²SCAN puts Cu's and Ag's filled d levels too high, so such a compound's gap is typically 1 to 2 eV too narrow, and can close."], "caution": "Some of these results are doubtful; see the notes after them.", "structure": {"cell": {"a": 8.34}, "sites": [["Ag", "4a", 0, 0, 0], ["As", "4b", 0.5, 0.5, 0.5], ["F", "24e", 0.291, 0, 0]], "relaxed_in": "r²SCAN", "starting_structure": "a calculated one from the Materials Project"}, "values": {"filled_shells": {"Ag 4d": {"electrons_per_atom": 9.9, "centre_eV": -0.5, "lower_mark_eV": -1.3, "upper_mark_eV": -0.1}, "As 4s": {"electrons_per_atom": 0.6, "centre_eV": -11.01, "lower_mark_eV": -11.1, "upper_mark_eV": -9.5}, "As 4p": {"electrons_per_atom": 0.9, "centre_eV": -7.25, "lower_mark_eV": -7.4, "upper_mark_eV": -5.8}, "F 2p": {"electrons_per_atom": 5.6, "centre_eV": -4.28, "lower_mark_eV": -7.4, "upper_mark_eV": -2.8}}, "shares_within_0.3_eV_of_the_valence_band_top_percent": {"Ag 4d": 90, "F 2p": 8, "the rest": 2}, "shares_within_0.3_eV_of_the_conduction_band_bottom_percent": {"As 4s": 26, "F 2p": 16, "the rest": 58}, "shares_of_the_highest_filled_state_percent": {"Ag 4d": 88, "F 2p": 11, "the rest": 1}, "shares_of_the_lowest_empty_state_percent": {"As 4s": 25, "F 2p": 14, "the rest": 60}}, "ground_state": {"method": "r²SCAN", "program": "our DFT code", "energy_above_hull_meV_per_atom": 25, "magnetic_order": "none"}, "notes_on_the_results": {"notes": ["The rest of the states lies in shells that aren't named, such as most elements' outer s, or in no orbital, as between the atoms. At the conduction-band bottom it is so large that the named shells are a poor description. Most metals' empty p shells aren't projected on, so their neighbours' counts and shares take in part of that weight.", "The remaining notes are on the crystal's structure and ground state.", "The crystal lies 25 meV per atom above another structure of this formula, one from Alexandria in space group R-3."]}, "run_times": {"this_property": ["Our DFT code, r²SCAN single point with density of states (8 atoms, 5×5×5 k-mesh, 12×12×12 k-mesh for the density of states): 10 s on 4 vCPUs (AMD EPYC)."]}}